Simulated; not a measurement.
{"formula": "Ga2Se3", "space_group": "I4_1md", "property": "refractive index and optical absorption", "method": {"name": "r²SCAN+rVV10 by independent particles, moved to HSE06's gap, without excitons, local fields, phonons or spin–orbit coupling", "program": "dft", "known_error": "In our tests on 54 crystals with direct gaps over 1.2 eV, it missed the refractive index measured below the gap by 3% on average, while Abbe numbers were about a quarter too high, and absorption near the edge was often only half the measured."}, "notes": ["The onsets share the error of HSE06's gap. In our tests on 150 semiconductors to which it gave 1 to 4 eV, HSE06 missed the measured gap by 0.3 eV on average, and was up to about 1 eV too narrow in ionic ones.", "The remaining notes are on the crystal's structure and ground state.", "The gap in r²SCAN+rVV10 is typically 20 to 30% too narrow, by our tests."], "caution": "The crystal's structure or ground state is in some doubt; see the notes after the results.", "values": {"refractive_index_at_long_wavelengths": 2.42, "electronic_permittivity": 5.85, "refractive_index_at_589_nm": 2.57, "refractive_index_at_589_nm_by_polarisation": {"across c": 2.57, "along c": 2.55}, "birefringence_at_long_wavelengths": 0.004, "birefringence_at_589_nm": 0.024, "abbe_number": 12, "onset_of_direct_absorption_at_1_per_μm_eV": 2.86, "onset_above_band_gap_eV": 0.05, "onset_of_direct_absorption_at_10_per_μm_eV": 3.65, "direct_absorption_at_589_nm_per_μm": 0, "efficiency_of_an_ideal_solar_cell_0.5_μm_thick_by_direct_absorption_percent": 5.9}, "measured": ["Measured on Ga2Se3 (phase not stated): electronic permittivity 8.9.", "Measured on Ga2Se3 (F-43m): refractive index 2.7 (Wemple-DiDomenico fit to the index from reflectance below the gap)."], "structure": {"cell": {"a": 7.072, "c": 10.954}, "sites": [["Ga", "8b", 0, 0.2329, 0], ["Se", "4a", 0, 0, 0.6213], ["Se", "8b", 0, 0.2454, 0.2199]], "relaxed_in": "r²SCAN+rVV10", "starting_structure": "a calculated one from the Open Quantum Materials Database"}, "ground_state": {"method": "r²SCAN+rVV10", "program": "dft", "energy_above_hull_meV_per_atom": 27, "magnetic_order": "none"}, "notes_on_the_results": {"notes": ["Every transition is moved up by 0.52 eV, which makes the least direct gap 2.81 eV, as in HSE06. That is also its band gap.", "The transition across r²SCAN+rVV10's least direct gap, at Γ, is allowed: its Kane energy 2|p|²/m is 5.2 eV, as a mean over polarisations (7.8 across c and 0.00 along c). That is summed over the 2 transitions within about 0.03 eV of the lowest.", "Some polarisation reaches 1 per μm at 2.84 eV, and at 3.45 eV all of them do, a spread of 0.61 eV. By axis, it is first reached at 2.84 eV across c and 3.45 eV along c.", "Up to 10 eV, the mean ε₂, smoothed, has peaks of 11 at 5.4 eV and 11 at 6.2 eV.", "Sunlight (AM1.5G) offers 3.0 mA/cm² above the band gap of 2.81 eV, of which a film 500 nm thick on a mirror, with no reflection at its front, absorbs 2.6. With only the radiative loss of a perfect absorber with that gap, a film's efficiency would be 5.9%.", "Spin–orbit coupling, which is left out, narrows the band gap by 0.10 eV, and may move the onsets by as much. The Abbe number would be lower, with the edge so near to blue light.", "The remaining notes are on the crystal's structure and ground state.", "The crystal lies 27 meV per atom above another structure of this formula, a measured one (COD 2020137) in space group Cc."]}, "run_times": {"this_property": ["HSE06 single point with band energies (10 atoms, 75 k-points, bands at 3 k-points): 2.1 min on 16 vCPUs (AMD EPYC).", "r²SCAN+rVV10 single point with independent-particle optics, 2 runs (10 atoms, 75 k-points): 25 s (1 k-point for the optics, 19 empty bands) and 2.4 min (50 empty bands) on 4 vCPUs (AMD EPYC).", "Together these used 46 vCPU-minutes."]}}